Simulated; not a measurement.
{"formula": "SmScSi", "space_group": "I4/mmm", "property": "phonon spectrum", "method": {"name": "harmonic phonons by finite displacements in r²SCAN", "program": "Our DFT code for the forces and phonopy 4.13 for the interpolation, with our own scripts for the force constants and sums", "known_error": "In our tests on crystals that r²SCAN makes magnetic metals, the highest optical frequency at Γ, without any longitudinal shift, was typically 4% from the measured one and at worst 19% (12 crystals), but it gave a stable ferromagnet (hcp Co) a large imaginary mode in two programs."}, "notes": ["The force constants are from frozen waves at 10 distinct wavevectors, on a superlattice that is at least 12 Å across.", "The electrons are smeared by 0.15 eV, which weakens any anomaly that comes from the Fermi surface.", "The sums over the modes are given whether or not the crystal survives to each temperature, and leave out anharmonicity, thermal expansion, the electrons' part and the spins' part.", "The sums also lack the part of the 4f electrons that are held in the core.", "The k-points can move a metal's low modes far: in our tests a denser mesh raised one by half in one metal, and made a large imaginary one real in another.", "The spectrum is that of this magnetic state, and weak moments that the real metal lacks could hide an instability.", "An instability that the Fermi surface causes between the calculated wavevectors could be missed, as could a weak one to a uniform strain.", "The Debye temperature is that of a Debye spectrum with the same mean frequency, and can lie far from the usual one, which rests on the sound waves.", "The dispersion's lines are in the reciprocal axes of the conventional cell, and run from Γ up to the wave that doubles the primitive cell. A point with * is interpolated, which is least sure for the lowest branches, and can make a real mode imaginary.", "Wavevectors q are in the reciprocal axes of the conventional cell.", "Our tests of these vibrations against measurement had no crystal with a partly filled 4f shell in the core.", "The remaining notes are on the crystal's structure and ground state.", "Sm is calculated as trivalent, with its 4f electrons held in the core, so their moment and levels are left out. Its PAW file is pslibrary's, regenerated with an added f projector that was set by agreement with VASP.", "r²SCAN can give a metal moments that are too large, or that the real one lacks, and can choose the wrong order."], "structure": {"cell": {"a": 4.26, "c": 15.724}, "sites": [["Sm", "4e", 0, 0, 0.1776], ["Sc", "4c", 0, 0.5, 0], ["Si", "4e", 0, 0, 0.3765]], "relaxed_in": "r²SCAN", "starting_structure": "a measured one from the Crystallography Open Database"}, "values": {"has_imaginary_modes": false, "highest_frequency_cm-1": 285, "optical_frequencies_at_gamma_cm-1": [93, 93, 118, 129, 129, 133, 169, 224, 224, 235, 235, 258, 258, 259, 269], "frequencies_at_zone_boundary_cm-1": {"q = (0, 0, 1)": [56, 56, 63, 63, 96, 99, 125, 136, 136, 155, 224, 224, 234, 234, 253, 253, 267, 270], "q = (1/2, 1/2, 0)": [80, 82, 82, 97, 100, 104, 105, 109, 146, 149, 231, 232, 234, 235, 239, 242, 245, 285], "q = (1/2, 0, 1/2)": [85, 94, 95, 96, 100, 109, 140, 149, 178, 181, 186, 211, 227, 237, 242, 253, 254, 270]}, "dispersion_cm-1": {"(ζ, 0, 0)": {"ζ = 0": [0, 0, 0, 93, 93, 118, 129, 129, 133, 169, 224, 224, 235, 235, 258, 258, 259, 269], "ζ = 1/4*": [57, 65, 81, 91, 98, 109, 135, 144, 148, 165, 225, 226, 228, 240, 247, 248, 252, 273], "ζ = 1/2": [85, 93, 95, 97, 101, 109, 140, 149, 178, 181, 186, 211, 227, 237, 242, 252, 255, 271], "ζ = 3/4*": [67, 77, 78, 87, 109, 110, 131, 145, 150, 151, 224, 227, 227, 240, 246, 247, 255, 272], "ζ = 1": [56, 56, 63, 63, 96, 99, 125, 136, 136, 155, 224, 224, 234, 234, 253, 253, 267, 270]}, "(ζ, ζ, 0)": {"ζ = 0": [0, 0, 0, 93, 93, 118, 129, 129, 133, 169, 224, 224, 235, 235, 258, 258, 259, 269], "ζ = 1/8*": [36, 42, 68, 93, 95, 113, 127, 134, 147, 167, 226, 227, 232, 237, 246, 253, 255, 273], "ζ = 1/4": [61, 78, 90, 95, 97, 112, 118, 138, 160, 181, 191, 233, 238, 240, 242, 248, 248, 279], "ζ = 3/8*": [74, 84, 97, 100, 102, 103, 109, 125, 144, 151, 224, 235, 236, 237, 241, 243, 243, 282], "ζ = 1/2": [80, 82, 82, 97, 100, 104, 105, 109, 146, 149, 231, 232, 234, 235, 239, 242, 245, 285]}, "(0, 0, ζ)": {"ζ = 0": [0, 0, 0, 93, 93, 118, 129, 129, 133, 169, 224, 224, 235, 235, 258, 258, 259, 269], "ζ = 1/4*": [16, 16, 30, 90, 90, 117, 130, 130, 132, 168, 224, 224, 235, 235, 257, 257, 260, 270], "ζ = 1/2": [31, 31, 57, 83, 83, 114, 130, 133, 133, 164, 224, 224, 234, 234, 256, 256, 263, 270], "ζ = 3/4*": [45, 45, 72, 72, 80, 108, 127, 135, 135, 158, 224, 224, 234, 234, 254, 254, 266, 270], "ζ = 1": [56, 56, 63, 63, 96, 99, 125, 136, 136, 155, 224, 224, 234, 234, 253, 253, 267, 270]}}, "density_of_states": {"bin_width_cm-1": 20, "percent_of_modes": [0, 0, 1, 5, 17, 11, 7, 9, 3, 2, 3, 17, 18, 5, 1]}, "mean_frequency_cm-1": 169, "mean_frequency_by_element_cm-1": {"Sm": 98, "Sc": 176, "Si": 233}, "debye_temperature_of_the_mean_frequency_K": 325, "widest_gap_cm-1": 0, "zero_point_energy_meV_per_atom": 31.5, "vibrational_free_energy_meV_per_atom": {"50 K": 31, "100 K": 27, "200 K": 9, "298 K": -21, "600 K": -154, "1000 K": -390}, "vibrational_entropy_J_per_K_mol_atoms": {"50 K": 3.2, "100 K": 11.0, "200 K": 24.2, "298 K": 33.3, "600 K": 50.1, "1000 K": 62.7}, "isochoric_heat_capacity_J_per_K_mol_atoms": {"50 K": 7.0, "100 K": 15.6, "200 K": 21.8, "298 K": 23.4, "600 K": 24.5, "1000 K": 24.8}, "isochoric_specific_heat_at_298_K_J_per_g_K": 0.314, "mean_on_site_force_constant_N_per_m": {"Sm": 93, "Sc": 90, "Si": 93}, "rms_displacement_along_one_axis_at_298_K_Å": {"Sm": 0.08, "Sc": 0.09, "Si": 0.083}, "rms_displacement_along_one_axis_at_0_K_Å": {"Sm": 0.035, "Sc": 0.049, "Si": 0.052}, "rms_displacement_by_axis_at_298_K_Å": {"Sm": {"c": 0.074, "perpendicular to c": 0.083}, "Sc": {"c": 0.099, "perpendicular to c": 0.086}, "Si": {"c": 0.081, "perpendicular to c": 0.084}}}, "ground_state": {"method": "r²SCAN", "program": "our DFT code", "energy_above_hull_meV_per_atom": 0, "magnetic_order_without_4f_moments": "ferromagnetic"}, "notes_on_the_results": {"notes": ["The zone's boundary is listed only where a wave doubles the cell. The softest mode there has 54% of its kinetic energy on Sm, 29% on Sc and 16% on Si, and moves the atoms mostly perpendicular to c.", "The spectrum has no gap wider than 6 cm⁻¹.", "The forces are those of its calculated ferromagnetic order at 0 K."]}, "run_times": {"this_property": ["Our DFT code, r²SCAN single point (6 atoms, 1,024 k-points, spin-polarised): 59 s on 4 vCPUs (Intel Xeon).", "Our DFT code, r²SCAN single point, 39 runs (spin-polarised): from 1.9 min (6 atoms, 1,024 k-points) to 25 min (24 atoms, 256 k-points) on 16 vCPUs (Intel Xeon), summing to 4.6 h.", "phonopy, phonon spectrum and thermal properties from given force constants (6 atoms): 1 s on 4 vCPUs (Intel Xeon).", "phonopy, phonon density of states from given force constants (6 atoms): 1 s on 4 vCPUs (Intel Xeon).", "phonopy, phonon dispersion from given force constants (6 atoms): 1 s on 4 vCPUs (Intel Xeon).", "Together these used 74 vCPU-hours."]}}